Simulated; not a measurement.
{"formula": "Tl2AgUS4", "space_group": "P2/m", "property": "orbital make-up of the electronic states", "method": {"name": "r²SCAN+rVV10, with Löwdin's projections of the states", "program": "our DFT code", "known_error": "In our tests on 61 crystals, our DFT code and VASP agreed within 0.05 eV on a centre and 1 point on a share nine times in ten, but another choice of orbitals often changes a share by 10 to 60% of itself, and typically moves a centre by 0.1 eV, or by 0.3 for an early metal's d and 0.7 for a metal's p."}, "notes": ["Our DFT code projects the states on free atoms' orbitals, made orthogonal by Löwdin's method, and our own script averages over energy, so counts and shares are approximate.", "A shell's centre is the mean energy of the middle 80% of its filled states, over all its element's atoms, and its marks are the means around their 10% and 90% points. Its count includes its share of the bonds, so a formally empty shell has one too.", "Energies are from the valence-band top, and states are counted down to −12 eV, or −17 for Tl 6s, Tl 6p, U 6d and S 3p. A shell may have gaps between its marks, so its centre is a mean and needn't be a level. Weight in a distant band can pull a mark far out, and the centre too.", "In reality the 5f states of U are much changed by spin–orbit coupling and by correlation, which are left out, so their figures are only a rough guide.", "The shares of the highest filled and the lowest empty state are means over any states that are degenerate with them. Those within 0.3 eV can differ, since a flatter band nearby can outweigh that state.", "The rest of the states lies in shells that aren't named, such as most elements' outer s, or in no orbital, as between the atoms. Most metals' empty p shells aren't projected on, so their neighbours' counts and shares take in part of that weight.", "The d shell of U is wide enough to take in part of the neighbours' states, so its weight in the filled states can be too high.", "These states are calculated without spin–orbit coupling, which would split Tl 6p.", "The remaining notes are on the crystal's structure and ground state.", "A partly filled 5f shell has several states in r²SCAN, and a calculation can end in one that is up to 0.1 eV per atom above the lowest, with another gap and another ranking of the magnetic orders.", "The ground state's moments on uranium are the spins alone, without the orbital moments that spin–orbit coupling brings. The real moments on uranium, and their order, may be quite different, or they may vanish.", "r²SCAN puts the filled 5f levels of uranium too high and the empty ones too low, so the real gap may be much wider than r²SCAN's.", "r²SCAN+rVV10 can choose the wrong magnetic order, or give one to a crystal that really has none."], "caution": "The crystal's structure or ground state is in some doubt; see the notes after the results.", "values": {"filled_shells": {"Tl 6s": {"electrons_per_atom": 1.8, "centre_eV": -4.79, "lower_mark_eV": -6.7, "upper_mark_eV": -1.4}, "Tl 6p": {"electrons_per_atom": 1.0, "centre_eV": null, "lower_mark_eV": null, "upper_mark_eV": -1.5}, "Ag 4d": {"electrons_per_atom": 9.8, "centre_eV": -3.44, "lower_mark_eV": -4.3, "upper_mark_eV": -1.6}, "U 6d": {"electrons_per_atom": 2.6, "centre_eV": null, "lower_mark_eV": null, "upper_mark_eV": -1.9}, "U 5f": {"electrons_per_atom": 2.8, "centre_eV": -1.33, "lower_mark_eV": -3.0, "upper_mark_eV": -0.6}, "S 3p": {"electrons_per_atom": 4.5, "centre_eV": -2.88, "lower_mark_eV": -4.9, "upper_mark_eV": -1.0}}, "shares_within_0.3_eV_of_the_valence_band_top_percent": {"S 3p": 64, "Ag 4d": 21, "U 5f": 6, "Tl 6s": 3, "U 6d": 3, "Tl 6p": 2, "the rest": 2}, "shares_within_0.3_eV_of_the_conduction_band_bottom_percent": {"U 5f": 83, "S 3p": 7, "Tl 6p": 3, "U 6d": 3, "Ag 4d": 1, "the rest": 2}, "shares_of_the_highest_filled_state_percent": {"S 3p": 74, "Ag 4d": 23, "U 6d": 1, "the rest": 2}, "shares_of_the_lowest_empty_state_percent": {"U 5f": 91, "Tl 6p": 5, "S 3p": 2, "the rest": 2}, "other_spins_edge_below_the_valence_band_top_eV": 0.08, "other_spins_edge_above_the_conduction_band_bottom_eV": 0.55, "top_and_bottom_have_opposite_spins": false}, "structure": {"cell": {"a": 6.39, "b": 4.068, "c": 7.823, "beta": 107.14}, "sites": [["Tl", "1a", 0, 0, 0], ["Tl", "1e", 0.5, 0.5, 0], ["Ag", "1f", 0, 0.5, 0.5], ["U", "1g", 0.5, 0, 0.5], ["S", "2m", 0.2576, 0, 0.7058], ["S", "2n", 0.2743, 0.5, 0.302]], "relaxed_in": "r²SCAN+rVV10", "starting_structure": "a calculated one from the Alexandria database"}, "ground_state": {"method": "r²SCAN+rVV10", "program": "our DFT code", "energy_above_hull_meV_per_atom": 18, "magnetic_order": "ferromagnetic", "kind_of_order_is_decided_in_this_method": false}, "notes_on_the_results": {"notes": ["Part of Tl 6p lies far down, among the s bands, which pull its lower mark down to −12.6 eV, and can pull its centre too, which comes out at −5.18 eV, so neither is given as a value.", "Part of U 6d lies far down, among the s bands, which pull its lower mark down to −12.9 eV, and can pull its centre too, which comes out at −5.22 eV, so neither is given as a value.", "The remaining notes are on the crystal's structure and ground state.", "The magnetic order is undecided, since the states that were compared may fill their orbitals differently."]}, "run_times": {"this_property": ["Our DFT code, r²SCAN+rVV10 single point with density of states (8 atoms, 270 k-points, 1,008-point k-mesh for the density of states, spin-polarised): 87 s on 16 vCPUs (Intel Xeon)."]}}